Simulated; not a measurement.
{"fragment": "Rh(C2H5)F5", "formula": "RhC2H5F5", "face": "Rh(111)", "about": "Part of a network of reactions for the thermal atomic layer deposition of Rh on itself. The slab was cut from the crystal at rev-vdW-DF2's lattice (a = 3.811 Å), and is 6.6 Å thick, with its lowest 50% of atoms held. In rev-vdW-DF2's tests of this slab with Cl, CO and an adatom, a finer k-mesh than the energies' moved an energy of adsorption by up to 0.01 eV (0.6%), a wider cell (where the site was the same) by 0.04 eV (2.1%), and more held layers by 0.06 eV (3.0%), where the percentages are of those energies' mean size. The clean slab has no moment in rev-vdW-DF2, but r²SCAN+rVV10 has a magnetic state that is 3 meV an atom lower, which isn't used.", "method": "Plane-wave PAW DFT. rev-vdW-DF2 made the structures and vibrations, from starts that learned potentials proposed, and r²SCAN+rVV10, optB88-vdW and RPBE are single points on those structures. optB88-vdW is close kin to rev-vdW-DF2, so their agreement shows little, and RPBE has no dispersion, so it binds large fragments too weakly. A star marks what is adsorbed. Each fragment is alone in its cell on a clean face, where a film that grows is crowded and rough. Energies are electronic, with no zero-point energy unless they say so. The slab is Rh64, with its lowest 32 atoms held, in a cell of 1.01 nm² by 27.5 Å, with a dipole correction. Its k-mesh is 2×2 shifted for structures and 3×3 shifted for energies, which are extrapolated from a Gaussian smearing of 0.2 eV. Each energy had a search for lower electronic states. rev-vdW-DF2's also tested for a magnet, and the other methods have spin only where it found one. Free molecules and solids were relaxed in rev-vdW-DF2 too, in cells and meshes of their own, and each method has one cutoff for them and the slab. Atoms count as bonded within 1.22 times the sum of their covalent radii plus 0.1 Å, and hollows of different stacking aren't told apart. Wavenumbers are with the slab held still, so by the reduced mass the stretch of a bond to one of its atoms is too low, by up to about half where that atom is much the lighter.", "search": "The learned potential PET-MAD relaxed 112 starts, which were made by docking it at random sites. It then tried 96 changes to the lowest. Another learned potential relaxed 144 more starts. DFT relaxed 5 of the proposed structures.", "known_errors": ["Against 9 binding energies of H, O and small molecules on Ru, Rh and Ir, derived from measurements, the mean absolute error was 0.33 eV (29% of the mean size) in rev-vdW-DF2, 0.49 (43%) in r²SCAN+rVV10, 0.33 (29%) in optB88-vdW and 0.29 (25%) in RPBE. In rev-vdW-DF2, all of them were too strong. RPBE's error is mostly that of NH₃ and two alkanes, which it binds too weakly or not at all. In rev-vdW-DF2, 7 differences between them of over 0.2 eV (0.61 on average) were 25% off, and 100% had the right sign. So rev-vdW-DF2 missed our pass mark (0.2 eV and 25%, with differences under 50% off and 85% right in sign). Trends between faces are barely tested. No measured case had a halogen, a precursor or a large ligand, or was on Mo or a compound.", "In all 26 whole reactions that were checked against tabulated enthalpies (of metal halides, carbonyls and RuO₄), all four methods put the way from the gaseous precursor to the film too far uphill, by a mean 1.6 to 1.9 eV a molecule (47% to 57% of the mean size). Their spread doesn't show this error, and how it's shared among the steps is unknown.", "A random 75 early fragments were searched again, about three times as hard and from another seed. In rev-vdW-DF2 that found a state over 0.1 eV lower (3% of a mean formation energy) in 6 of them, by at most 0.8 eV. The larger ones among them had had about 50 to 65 starts on PET-MAD, where later ones have 112."], "first_starts_that_became_something_else_on_PET-MAD": {"Rh(C2H5)F4* + F*": 38, "RhF5* + C2H5*": 1, "Rh(C2H5)F3* + 2 F*": 1}, "formation_energy_eV": {"reaction": "Rh(solid) + 2 CH4(g) + 5 HF(g) → Rh(C2H5)F5* + 4 H2(g)", "rev-vdW-DF2": 3.25, "r²SCAN+rVV10": 2.73, "optB88-vdW": 2.67, "RPBE": 4.8, "range": "2.13 eV, 63% of their mean size (0.58 eV without RPBE)", "signs": "agree"}, "in_rev-vdW-DF2": {"bonded": "F to 1 Rh (×3)", "bonds_to_the_slab_Å": {"F9–Rh(s)": [2.08], "F12–Rh(s)": [2.08], "F13–Rh(s)": [1.99]}, "own_bonds_Å": {"Rh1–C2": 2.04, "C2–C5": 1.51, "Rh1–F9": 2.01, "Rh1–F10": 1.87, "Rh1–F11": 1.87, "Rh1–F12": 2.0, "Rh1–F13": 2.29}, "bader_charge_e": -1.2, "bader_charges_e": {"Rh1": 1.53, "C2": -0.04, "C5": 0.02, "F9": -0.6, "F10": -0.51, "F11": -0.51, "F12": -0.6, "F13": -0.61}, "work_function_eV": {"clean": 5.43, "with_it": 6.56}, "d_band_centre_of_the_bonded_atoms_when_clean_eV": -1.77, "moment_of_the_cell_μB": 1.0, "largest_move_of_a_slab_atom_Å": 0.05, "wavenumbers_cm-1": "37 39 45 66 79 92 98 119 175 178 194 195 212 242 259 285 313 321 416 420 441 523 600 613 721 906 925 1022 1147 1196 1326 1409 1412 1417 2831 2934 2973 3004 3045", "structure_Å": "Rh1 0.00 0.00 3.36; C2 1.48 0.94 4.40; H3 0.99 1.87 4.71; H4 1.64 0.28 5.26; C5 2.72 1.16 3.57; H6 2.50 1.71 2.63; H7 3.44 1.78 4.14; H8 3.23 0.22 3.32; F9 1.32 -0.86 2.11; F10 -1.27 0.86 4.43; F11 0.12 -1.51 4.46; F12 -0.04 1.57 2.11; F13 -1.61 -0.93 2.02; Rh(s) 1.22 -0.91 0.04; Rh(s) -0.15 1.47 0.03; Rh(s) -1.53 -0.91 0.03"}, "doubts": ["Some of these results are doubtful; see the notes after them."], "notes_on_the_results": {"doubts": ["It has a moment, but r²SCAN+rVV10 would make the whole slab a magnet. So that method ran without spin, and its energy includes rev-vdW-DF2's change with spin, of -0.11 eV.", "In DFT 3 of its 5 starts didn't stay whole, and the lowest of those became Rh(C2H5)F4* + F*, so this minimum may be a high and short-lived one, whose energy is no guide to how strongly the face binds it."]}, "run_times": ["a search for a fragment's poses with the learned potential PET-MAD (77 atoms): 1,093 s on 16 vCPUs (Intel Xeon).", "relaxations with a learned potential, and not DFT (77 atoms): 33 s on one shared H100.", "rev-vdW-DF2 relaxation of a slab, 6 runs (64 to 77 atoms): 27 to 729 s each on 16 vCPUs (AMD EPYC, Intel Xeon).", "rev-vdW-DF2 single point on a slab, with a search for lower electronic states, 4 runs (64 to 77 atoms): 22 to 993 s each on 16 vCPUs (AMD EPYC, Intel Xeon).", "r²SCAN+rVV10 single point on a slab, with a search for lower electronic states, 2 runs (64 to 77 atoms): 122 to 528 s each on 16 vCPUs (AMD EPYC).", "optB88-vdW single point on a slab, with a search for lower electronic states, 2 runs (64 to 77 atoms): 34 to 623 s each on 16 vCPUs (AMD EPYC, Intel Xeon).", "RPBE single point on a slab, with a search for lower electronic states, 2 runs (64 to 77 atoms): 29 to 412 s each on 16 vCPUs (AMD EPYC, Intel Xeon).", "rev-vdW-DF2 force constants of an adsorbate by finite differences in the DFT code, 3 runs (77 atoms): 688 to 1,896 s each on 16 vCPUs (AMD EPYC, Intel Xeon)."]}